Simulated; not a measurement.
{"formula": "Y3Sc2Ge3", "space_group": "P6_3/mcm", "property": "Bader charges", "method": {"name": "r²SCAN, with Bader's analysis of the density", "program": "our DFT code", "known_error": "In our tests on over 100 crystals, our DFT code's and VASP's mean charges of an element differed by 0.01 e in the median, and by about 0.3 e at most, in perchlorates, where our DFT code's match a calculation with all the electrons."}, "notes": ["A Bader charge is not an oxidation state: in a salt it's usually smaller, and in an alloy it also counts how the atoms share the space.", "Our own script averages the atoms' charges, and gives any maximum of the density on a bond between two like atoms of a non-metal or metalloid to those atoms.", "Electrons between the atoms, as in an electride, count as an atom's unless the density has a maximum there."], "caution": "The crystal's structure or ground state is in some doubt; see the notes after the results.", "values": {"mean_charges_e": {"Y": 1.43, "Sc": 1.43, "Ge": -2.23}, "mean_basin_volumes_Å3": {"Y": 18.2, "Sc": 12.8, "Ge": 32.9}, "electrons_outside_the_atoms_per_formula_unit": 0.46}, "structure": {"cell": {"a": 8.33, "c": 6.119}, "sites": [["Y", "6g", 0.2465, 0, 0.25], ["Sc", "4d", "1/3", "2/3", 0], ["Ge", "6g", 0.603, 0, 0.25]], "relaxed_in": "r²SCAN", "starting_structure": "a calculated one, made by putting other elements into a structure from the Materials Project or the Crystallography Open Database and relaxing it with the learned potential PET-OMat"}, "ground_state": {"method": "r²SCAN", "program": "our DFT code", "energy_above_hull_meV_per_atom": 2, "magnetic_order": "ferromagnetic", "kind_of_order_is_decided_in_this_method": false}, "notes_on_the_results": {"notes": ["The density has maxima away from the nuclei, whose 0.46 electrons per formula unit belong to no atom.", "The basins leave out 3% of the cell, where the density is under 0.001 electrons per bohr³ or belongs to no atom.", "The remaining notes are on the crystal's structure and ground state.", "The magnetic order is undecided, since the lowest states are too close to rank with confidence. DFT often gives a metal weak moments that the real one lacks, so this one's may not be real."]}, "run_times": {"this_property": ["Our DFT code, r²SCAN single point with Bader charges (16 atoms, 288 k-points, spin-polarised): 37 s on 16 vCPUs (AMD EPYC)."]}}